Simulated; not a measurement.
{"formula": "Zn2AlO2N", "space_group": "Cmc2_1", "property": "point defect", "of": {"defect": "Al on Zn's site"}, "method": {"name": "HSE06 supercell at one k-point, with the atoms held where r²SCAN left them after a search in PBEsol, and corrected for its size", "program": "VASP 6.6.1, with our DFT code for the band gap and the permittivities, and pydefect 0.10.1 for the correction", "known_error": "This sort of defect wasn't checked systematically, but donors' levels deeper than 0.1 eV were 0.3 eV from measured ones on average, and anion vacancies' 0.5 eV."}, "notes": ["Charges from +1 to −1 were calculated, in a supercell of 72 atoms whose images lie 9.5 Å apart. There, at one mean-value k-point, away from Γ, VASP relaxed eleven defect structures with PBEsol, and then, with r²SCAN, the best at each charge that the defect held. A relaxation stops, often at its first step in the second functional, once it is predicted to gain under 4 meV more in the first or 8 meV in the second, and that gain is counted. One that runs out of steps may have up to 50 meV left. The size correction (after Kumagai and Oba) uses a static permittivity of 8.0 to 10.1 by axis.", "Only the nearest neighbours are listed, so longer bonds may be left out.", "The remaining notes are on the crystal's structure and ground state.", "The gap of an oxide of Zn, Cd, In or tetravalent Sn in r²SCAN is often half the real one."], "caution": "Some of these results are doubtful; see the notes after them.", "values": {"host_band_gap_eV": 3.31, "stable_charges": [1, 0], "transition_levels": [{"charges": "+1/0", "above_valence_band_eV": 3.26, "below_conduction_band_eV": 0.05, "kind": "shallow donor"}]}, "structure": {"cell": {"a": 9.463, "b": 5.531, "c": 5.169}, "sites": [["Zn", "8b", 0.1594, 0.1751, 0], ["Al", "4a", 0, 0.3406, 0.4963], ["O", "8b", 0.1551, 0.1761, 0.6045], ["N", "4a", 0, 0.3548, 0.1405]], "relaxed_in": "r²SCAN", "starting_structure": "a calculated one from the Alexandria database"}, "ground_state": {"method": "r²SCAN", "program": "our DFT code", "energy_above_hull_meV_per_atom": 10, "magnetic_order": "none"}, "notes_on_the_results": {"notes": ["VASP then ran HSE06 on two of the defect's structures and on the perfect cell, with the atoms held. Those are the states that were stable in r²SCAN or might become so, and the hybrid hasn't tested any other charge. The valence-band top is the perfect cell's highest level, moved by r²SCAN's step from its k-point to the true top, and the gap of 3.3 eV is HSE06's by our DFT code.", "As the Fermi level rises through the gap, the defect's charge goes from +1 to 0. (+1/0) is shallow: no deeper state of its electron was found, and a hydrogen-like model with a calculated band mass of 0.28 free-electron masses binds it by roughly 0.049 eV. No negative state was found to be stable in the gap.", "Counting from the valence-band top, the study from r²SCAN's energies, in the same gap, has (+1/0) shallow, about 0.049 eV from the conduction-band bottom by a hydrogen-like model.", "At a charge of +1, it has 3 O at 1.83 Å and 1 N at 1.85 Å, where Zn had 1 N at 1.95 Å and 3 O at 2.01 to 2.04 Å.", "In HSE06 some of the charge is in a band at a charge of 0, so that state is left out.", "At a charge of −1 the extra electrons spread widely from each of the search's usual starting structures that settled in PBEsol, whose conduction band lies too low. So four distorted starting structures were relaxed again at a k-point where that band lies 1.16 eV higher. The lowest structure that kept those electrons localised was relaxed in r²SCAN at the usual k-point, and kept them there too.", "These further numbers aren't settled. A state at a charge of 0 isn't counted, since some of the charge is in a band. If it is counted, then by HSE06's own states, at +1 and 0, (+1/0) lies 0.38 eV inside the conduction band. The energy of so spread an electron depends on the cell. At its one k-point, the perfect crystal's lowest empty level lies 0.81 eV above the conduction-band bottom, and the electron gains up to 0.16 eV by exchange with itself.", "A shallow level's depth isn't the hybrid's own, since the model takes its mass and permittivity from the study in r²SCAN. HSE06 often makes so wide a gap too narrow, by a few tenths of an eV or, in the widest, by over 2 eV, so levels may lie further from one edge or both than is given, and one just inside the true gap may be missed."]}, "run_times": {"this_property": ["Our DFT code, r²SCAN single point (12 atoms, 72 k-points): 8 s on 4 vCPUs (AMD EPYC).", "Our DFT code, HSE06 single point with band energies (12 atoms, 105 k-points, bands at 4 k-points): 80 s on 16 vCPUs (AMD EPYC).", "Our DFT code, r²SCAN single point with band energies (12 atoms, 126 k-points, bands at 4 k-points): 25 s on 4 vCPUs (Intel Xeon Platinum 8259CL).", "Our DFT code, r²SCAN DFPT Γ-point phonons, permittivity and Born charges with their ground state (12 atoms, 120 k-points, further k-points of its own for the field's response): 38 s on 16 vCPUs (AMD EPYC).", "pydefect, finite-size charge corrections, 12 runs: 2 to 3 s each on 4 vCPUs, summing to 26 s.", "Its runs, timed or not, include those on the perfect crystal, and the semilocal search for the defect's structures."]}}